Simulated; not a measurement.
{"formula": "Sr(HSeO3)2", "space_group": "P-1", "property": "large polarons", "method": {"name": "r²SCAN+rVV10, by Fröhlich's model and Feynman's solution of it, from the band masses, the Born charges and the vibrations at Γ, with the response to a field in r²SCAN", "program": "dft", "known_error": "In our tests on six simple semiconductors and halides, the electrons' coupling lay within 20% of the value that follows from measurements in five (listed by Devreese, arXiv:cond-mat/0004497) and was half of it in CuCl (whose measured phonon we took from memory), and holes, edges of d or f bands and compounds of Pb, Bi or Po weren't tested."}, "notes": ["Spin–orbit coupling is left out. Where an edge is made of the levels of Se, other than s levels, it can change that carrier's mass severalfold, and the other values change with the mass.", "Masses are in electron masses, at the polar phonons' energy from each band edge, and α is the Fröhlich coupling. The model leaves out short-range forces, which can trap a carrier whatever its α.", "Here k is in the reciprocal vectors of the cell that is given.", "The remaining notes are on the crystal's structure and ground state.", "The gap in r²SCAN+rVV10 is typically 20 to 30% too narrow, by our tests."], "caution": "Some of these results are doubtful; see the notes after them.", "values": {"electron_frohlich_coupling": null, "electron_polaron_binding_meV": null, "electron_polaron_mass_m_e": null, "hole_frohlich_coupling": 6.19, "hole_polaron_binding_meV": null, "hole_polaron_mass_m_e": null, "mean_longitudinal_polar_phonon_meV": 45}, "structure": {"cell": {"a": 5.866, "b": 7.249, "c": 7.609, "alpha": 96.45, "beta": 104.37, "gamma": 106.39}, "sites": [["Sr", "2i", 0.166, 0.2817, 0.4469], ["H", "2i", 0.2461, 0.0359, 0.9465], ["H", "2i", 0.4385, 0.0454, 0.6909], ["Se", "2i", 0.1494, 0.7583, 0.2256], ["Se", "2i", 0.4272, 0.7013, 0.8617], ["O", "2i", 0.0516, 0.5579, 0.311], ["O", "2i", 0.0624, 0.9169, 0.3476], ["O", "2i", 0.2591, 0.1329, 0.0545], ["O", "2i", 0.2811, 0.8588, 0.7821], ["O", "2i", 0.4726, 0.5853, 0.6798], ["O", "2i", 0.4794, 0.8291, 0.3431]], "relaxed_in": "r²SCAN+rVV10", "starting_structure": "a calculated one from the Materials Project"}, "ground_state": {"method": "r²SCAN+rVV10", "program": "dft", "energy_above_hull_meV_per_atom": 0, "magnetic_order": "none"}, "notes_on_the_results": {"notes": ["ε∞ is 2.95 and ε₀ is 6.79, and 1/ε∞ − 1/ε₀, as a mean over directions, is 0.191. The longitudinal polar modes that screen most lie between 15 and 110 meV. One mean stands for them only roughly.", "Electrons, at a point near k = (−0.38, 0.61, 0.24): the conductivity mass is 3.3, and α uses ⟨√m⟩² = 3.8. Summed over the polar modes, α is 7.17, and with a mean phonon of 44 meV the length √(ħ/2mω) is 4.8 Å. The polaron is bound by 368 meV, and its mass is 110. With the band's anisotropy, the coupling is taken to add to the polaron's mass as α = 8.15 would in a round band. By direction and band, the masses run from about 1.8 to 10 or more, so one mass stands for them only roughly. The polaron's binding and mass are unsure, since so strongly coupled a carrier may well trap itself and hop, which a large polaron's model doesn't describe. None of these numbers for the electrons counts as a value, since in r²SCAN+rVV10 another valley at a point near k = (0.25, −0.23, 0.31), or a flat stretch of the band, lies within 0.05 eV of their edge, and the model leaves that out.", "Holes, at Γ: the conductivity mass is 2.8, and α uses ⟨√m⟩² = 3.0. Summed over the polar modes, α is 6.19, and with a mean phonon of 45 meV the length √(ħ/2mω) is 5.4 Å. The polaron is bound by 313 meV, and its mass is 32. The polaron's binding and mass count as no value, since so strongly coupled a carrier may well trap itself and hop, which a large polaron's model doesn't describe."]}, "run_times": {"this_property": ["r²SCAN+rVV10 finite-difference Γ-point phonons with their ground state (22 atoms, 36 k-points): 4.3 min on 16 vCPUs (AMD EPYC).", "r²SCAN DFPT permittivity and Born charges with their ground state (22 atoms, 36 k-points, further k-points of its own for the field's response): 15 s on 16 vCPUs (AMD EPYC).", "r²SCAN+rVV10 single point with band energies, 4 runs (22 atoms, 36 k-points): from 6 s (bands at 1 k-point) to 20 s (bands at 393 k-points) on 16 vCPUs (AMD EPYC), summing to 51 s.", "Together these used 87 vCPU-minutes."]}}